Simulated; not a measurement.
{"formula": "Ca3Y3MnS8", "space_group": "R-3m", "property": "altermagnetism and spin splitting", "method": {"name": "r²SCAN", "program": "dft", "known_error": "Its classing of a given order agreed with a second analysis for all 137 antiferromagnets in our tests, so it is as sure as the calculated order and structure."}, "notes": ["These values belong to the calculated collinear order, which may well not be the real one, and another order would have others.", "The remaining notes are on the crystal's structure and ground state.", "Without a U, r²SCAN can turn an insulating sulfide or selenide with moments into a metal, as r²SCAN did GaV₄S₈ in our tests, though most such metals had no gap in HSE06 either.", "r²SCAN can give a metal moments that are too large, or that the real one lacks, and can choose the wrong order."], "caution": "The crystal's structure or ground state is in some doubt; see the notes after the results.", "values": {"is_altermagnet": false, "largest_spin_moment_within_a_sphere_μB": 4.42}, "structure": {"cell": {"a": 7.824, "c": 19.51}, "sites": [["Ca", "9d", 0.5, 0, 0.5], ["Y", "9e", 0.5, 0, 0], ["Mn", "3a", 0, 0, 0], ["S", "6c", 0, 0, 0.252], ["S", "18h", 0.1617, 0.8383, 0.0774]], "relaxed_in": "r²SCAN", "starting_structure": "a calculated one from the Alexandria database"}, "ground_state": {"method": "r²SCAN", "program": "dft", "energy_above_hull_meV_per_atom": 53, "magnetic_order": "antiferromagnetic", "kind_of_order_is_decided_in_this_method": false}, "notes_on_the_results": {"notes": ["In the calculated order, spins are parallel out to 7.82 Å, and opposed in all of the Mn–Mn pairs at 7.92 Å and in all at 11.13 Å. The real crystal's pattern can be another.", "It isn't an altermagnet, since a translation takes one spin's atoms to the other's, which makes the two spins' bands the same at every k-point. None of the orders that were searched is one.", "The remaining notes are on the crystal's structure and ground state.", "The magnetic order is undecided, since the lowest states are too close to rank with confidence.", "The ground state's Fermi level lies about 0.5 eV above a gap of about 0.8 eV, with 2 electrons between them for every 30 atoms."]}}